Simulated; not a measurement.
{"material": "amorphous TiO₂", "defect": "Co in place of Ti", "method": "These results are calculated by density functional theory, in the hybrid HSE06 unless a key names another functional. The film is modelled by 6 periodic cells, with no surface, which were chosen from 8 for a low energy and a wide gap. First the learned potential PET-MAD-S 1.6 quenched them from the melt at about 50 K/ps, with springs to keep hot anions from pairing. r²SCAN then aged each by keeping whichever of over 100 local disturbances lowered it, and r²SCAN+rVV10 relaxed it to zero stress. Plain r²SCAN then relaxed its atoms once more. Each site is a random Ti atom of a cell. The film only relaxes about the defect, and isn't melted or annealed with it, so an impurity that was there during growth may be bonded otherwise. Our plane-wave PAW DFT code relaxed each charge at fixed volume and spin, first in r²SCAN (500 eV) from distorted starts and from the neighbouring charges' structures, and then in HSE06 (450 eV) from the best of those, and at some sites also from the bond that two holes make in the cell with nothing added, at Γ. Spin–orbit coupling and zero-point motion are left out. Charged cells have Kumagai and Oba's correction, and vertical levels that of Gake et al., both in our own code, with the film's dielectric constants from perturbation theory in r²SCAN, at Γ in one to three of its cells. A carrier that is trapped away from the defect gets a point charge of its own, even in a neutral cell. Where such a neutral has one pair and no spin, the defect's point charge is shifted by the dipole of the ions' moves. With a distant carrier the correction is rough, and can be off by more than the error stated below.", "known_error": "In our tests, mostly on vacancies, H and main-group guests in oxides and nitrides, a site's thermodynamic level in HSE06 moved by 0.05 eV in VASP at the same structures (root mean square), by 0.2 in a cell four times as large, and by 0.2 with 60% more starts, which moved a mean of six sites by 0.1. Most hardly moved, and a few by 1 eV or more. Those starts moved HSE06's vertical levels by 0.4 eV, and formation energies in both HSE06 and r²SCAN by 0.2, apart from two sites in Si₃N₄. Where we compared them, HSE06's gaps of such cells lay from about 1.5 eV under measured ones (SiO₂ and AlN) to about 1 over (Nb₂O₅), so whether a level near an edge is in a real film's gap isn't settled.", "check_against_measurements": "In HSE06, eleven vertical levels in amorphous oxides were 0.9 eV from measured absorption, photoemission and detrapping energies (root mean square), which misses our bar of 0.6, though an absorption also has the attraction that these leave out. The error in a change was 1.2 eV, against 2.1 for predicting none. HSE06's thermodynamic levels in two silicate glasses failed against redox potentials in melts: under 80% of pairs were in order, and changes were worse than predicting none. A melt compensates each charge and these cells don't, and the errors follow the defect's charge, by about 1 eV for each unit.", "definitions": "A level is the Fermi level at which two relaxed charges are equal in energy, whatever barrier lies between them. A vertical level keeps the atoms of its first charge, and has no attraction between electron and hole. Each method's edges are its own highest filled and lowest empty levels of the same cell with nothing added. They can be tail states, and they and the film's own traps can lie on the miscoordinated atoms that a fast quench leaves. U is the level at which a charge gains an electron less that at which it loses one. It is given only at sites where every carrier is on or beside the defect, and the spin on the Co changes in both steps with no bond between anions made or broken, so its mean needn't be the difference of the mean levels. A carrier counts as spread if under about half of it lies in a sphere of 15 atoms' volume. So small a cell can't hold a shallow, hydrogen-like state. A state with no unpaired electron is spin-restricted. Each method has its own state of each charge, which is the lowest that it found before any correction, except that one with a spread carrier has to be 0.7 eV lower to count, and one with a carrier trapped elsewhere 0.5 eV. Charges that weren't tried can be lower, as the film itself can trap further carriers. A bond is any contact within 0.45 Å of the covalent radii's sum that no third atom bridges at over 80°. But two cations, or two anions, that have two N or O neighbours in common count as bonded only if they share a filled orbital near the gap. Formation energies have the Fermi level at the method's own valence edge, and exchange atoms with fcc Co and ω-Ti. They leave out what the glass itself gained, where undoing the defect shows a gain. If the Co held all the change, its formal valence would be the charge plus 4. An atom's spin or share is that in its Voronoi cell. Where a state lists contacts between the film's cations, two that have an N or O neighbour in common appear only if they share a filled orbital near the gap. A real bond can be missing from that list.", "charges_tried": ["+1", "0", "−1", "−2", "−3"], "site": "6 of 6", "place_angstrom": [5.02, 10.27, 5.98], "bonds_of_the_Ti_that_was_there_in_r2scan": "O at 1.77, O at 1.90, O at 1.93, O at 2.00, O at 2.01, O at 2.20 Å", "the_host_cells_atoms_by_number_of_bonds_in_r2scan": {"O": {"2": 15, "3": 45, "4": 12}, "Ti": {"5": 8, "6": 23, "7": 5}}, "structure_before_relaxing_made_from_the_r2scan_host": {"lattice_angstrom": [[10.582, -0.169, -0.152], [-0.168, 10.951, 0.12], [-0.153, 0.122, 10.548]], "positions_angstrom": {"O1": [-0.01, 3.15, 8.22], "O2": [9.37, 5.27, 8.88], "O3": [4.66, -0.02, 1.69], "O4": [3.52, 3.83, 6.7], "O5": [1.16, 2.45, 2.52], "O6": [7.96, 3.39, 7.78], "O7": [9.93, 7.89, 6.51], "O8": [0.43, 7.26, 8.75], "O9": [1.83, 9.92, 9.15], "O10": [1.32, 9.81, 6.56], "O11": [4.61, 10.17, 10.16], "O12": [5.74, 5.97, 4.16], "O13": [5.62, 3.78, 8.56], "O14": [8.03, 3.57, 0.27], "O15": [0.67, 0.61, 4.63], "O16": [9.16, 1.46, 3.09], "O17": [7.42, 1.65, 5.21], "O18": [1.47, 5.74, 0.22], "O19": [4.72, 2.76, 0.78], "O20": [10.18, -0.33, 0.87], "O21": [1.76, 2.77, 5.14], "O22": [5.36, 8.09, 8.54], "O23": [0.26, 4.29, 3.61], "O24": [9.64, 9.71, 8.53], "O25": [5.68, 10.99, 4.35], "O26": [4.63, 3.5, 3.89], "O27": [6.1, 4.71, 1.46], "O28": [6.47, 1.17, 0.17], "O29": [2.71, 4.11, 1.88], "O30": [10.23, 8.82, 3.35], "O31": [8.55, 1.42, 9.38], "O32": [7.33, 10.29, 2.22], "O33": [3.77, 10.02, 7.43], "O34": [6.11, 7.77, 0.71], "O35": [7.59, 6.44, 2.45], "O36": [2.42, 8.8, 2.45], "O37": [0.41, 1.0, 9.59], "O38": [1.6, 11.02, 2.26], "O39": [7.51, 7.66, 5.13], "O40": [1.88, 4.78, 8.23], "O41": [8.64, 7.13, 0.03], "O42": [3.81, 5.35, 9.89], "O43": [2.73, 7.62, 7.74], "O44": [9.64, 6.5, 4.27], "O45": [8.19, 5.31, 6.35], "O46": [0.36, 5.3, 6.32], "O47": [4.0, 1.53, 8.75], "O48": [7.36, 9.68, 10.12], "O49": [9.75, 5.23, 1.09], "O50": [1.84, 1.57, 7.21], "O51": [6.51, 9.68, 6.74], "O52": [2.88, 5.04, 4.55], "O53": [3.11, 10.13, 4.9], "O54": [6.7, 5.86, 9.69], "O55": [5.56, 5.92, 6.8], "O56": [6.58, 1.99, 2.82], "O57": [8.51, 10.13, 4.84], "O58": [3.34, 1.38, 3.77], "O59": [4.65, 8.32, 5.73], "O60": [1.79, 7.45, 5.09], "O61": [7.66, 7.31, 7.89], "O62": [5.93, 3.48, 5.94], "O63": [0.57, 8.12, 0.8], "O64": [5.29, 8.68, 2.81], "O65": [2.96, 7.82, 10.3], "O66": [0.15, 3.09, 0.41], "O67": [2.66, 1.29, 0.13], "O68": [7.97, 4.11, 4.16], "O69": [9.87, 2.75, 5.64], "O70": [4.68, 1.25, 6.09], "O71": [1.31, 6.26, 2.64], "O72": [4.0, 6.35, 1.9], "Ti73": [6.78, 5.05, 8.0], "Ti74": [7.83, 5.43, 0.76], "Ti75": [2.17, 0.76, 5.47], "Ti76": [6.95, 7.91, 9.56], "Ti77": [10.16, 6.58, 10.28], "Ti78": [2.37, 7.3, 1.41], "Ti79": [5.65, 1.98, 4.56], "Ti80": [6.58, 2.72, 1.18], "Ti81": [0.74, 4.36, 1.75], "Ti82": [4.63, 4.91, 5.28], "Ti83": [11.09, 9.3, 1.92], "Ti84": [7.84, 5.87, 4.22], "Ti85": [0.95, 1.36, 0.87], "Ti86": [4.27, 4.63, 0.94], "Ti87": [-0.04, 2.32, 4.13], "Ti88": [3.79, 9.01, 8.99], "Ti89": [0.86, 6.01, 4.39], "Ti90": [7.78, 0.33, 3.63], "Ti91": [4.69, 2.73, 7.41], "Ti92": [8.13, 3.26, 5.85], "Ti93": [9.2, 3.14, 9.23], "Ti94": [3.24, 10.59, 3.04], "Ti95": [9.7, 6.07, 7.18], "Ti96": [6.29, 7.83, 6.63], "Ti97": [2.78, 3.29, 3.62], "Ti98": [9.21, 8.47, 4.88], "Ti99": [4.68, 1.02, -0.04], "Ti100": [2.35, 6.23, 9.11], "Ti101": [1.21, 3.59, 6.98], "Ti102": [0.48, 9.05, 8.02], "Ti103": [9.09, -0.21, 9.76], "Ti104": [2.06, 0.79, 8.9], "Ti105": [2.75, 8.54, 6.1], "Ti106": [5.65, 6.99, 2.47], "Ti107": [5.99, 9.63, 1.24], "Co108": [5.02, 10.27, 5.98]}}, "gap_in_hse06_ev": 4.19, "gap_in_r2scan_ev": 2.93, "levels": [{"charges": "+1/0", "above_valence_edge_in_hse06_ev": 2.18, "below_conduction_edge_in_hse06_ev": 2.0, "above_valence_edge_in_r2scan_ev": 0.86, "notes_on_hse06": ["Here a carrier lies mainly on the film's atoms beyond the defect's first neighbours at charge +1, in a trap that the film has anyway or that the defect made."]}, {"charges": "0/−1", "above_valence_edge_in_hse06_ev": 1.44, "below_conduction_edge_in_hse06_ev": 2.75, "above_valence_edge_in_r2scan_ev": 1.27}, {"charges": "−1/−2", "above_valence_edge_in_hse06_ev": 2.47, "below_conduction_edge_in_hse06_ev": 1.72, "above_valence_edge_in_r2scan_ev": 2.02}, {"charges": "−2/−3", "above_valence_edge_in_hse06_ev": 3.5, "below_conduction_edge_in_hse06_ev": 0.69, "above_valence_edge_in_r2scan_ev": 3.17, "notes_on_hse06": ["Here a carrier lies mainly on the film's atoms beyond the defect's first neighbours at charge −3, in a trap that the film has anyway or that the defect made."]}, {"charges": "+1/−1", "above_valence_edge_in_hse06_ev": 1.81, "below_conduction_edge_in_hse06_ev": 2.38, "above_valence_edge_in_r2scan_ev": 1.07, "notes_on_hse06": ["Here a carrier lies mainly on the film's atoms beyond the defect's first neighbours at charge +1, in a trap that the film has anyway or that the defect made."]}], "vertical_levels": [{"from_charge": "0", "to_charge": "−1", "above_valence_edge_in_hse06_ev": 2.75, "below_conduction_edge_in_hse06_ev": 1.44}, {"from_charge": "−1", "to_charge": "0", "above_valence_edge_in_hse06_ev": 0.4, "below_conduction_edge_in_hse06_ev": 3.78}, {"from_charge": "−1", "to_charge": "−2", "above_valence_edge_in_hse06_ev": 3.5, "below_conduction_edge_in_hse06_ev": 0.69}, {"from_charge": "−2", "to_charge": "−1", "above_valence_edge_in_hse06_ev": 1.51, "below_conduction_edge_in_hse06_ev": 2.68}], "u_by_charge_in_hse06_ev": {"−1": 1.03}, "states_in_hse06": [{"charge": "+1", "unpaired_electrons": 4, "carriers": "some trapped elsewhere in the film", "lowest_of_the_charges_tried_at_fermi_levels": "below 1.81 eV", "formation_energy_in_r2scan_ev": 6.48, "correction_included_in_hse06_ev": 0.04, "bonds_of_the_added_Co": "O at 1.78, O at 1.95, O at 1.95, O at 2.02, O at 2.17, O at 2.23 Å", "new_bonds_between_anions": ["O6–O13 at 1.42 Å"], "atoms_with_most_spin": [{"atom": "Co108", "spin": 3.14}, {"atom": "O51", "spin": 0.34, "from_the_added_atom_angstrom": 1.8, "bonds": "Co at 1.78, Ti at 1.78 Å"}, {"atom": "O59", "spin": 0.12, "from_the_added_atom_angstrom": 2.2, "bonds": "Ti at 1.86, Ti at 1.88, Co at 2.17 Å"}], "trapped_pairs": [{"what": "two holes, in a new bond", "mainly_on": [{"atom": "O6", "from_the_added_atom_angstrom": 5.1, "bonds": "O at 1.42, Ti at 1.99, Ti at 2.29, Ti at 2.33 Å"}, {"atom": "O13", "from_the_added_atom_angstrom": 4.9, "bonds": "O at 1.42, Ti at 2.00, Ti at 2.10 Å"}]}], "other_minima": [{"uncorrected_energy_over_this_in_hse06_ev": 1.02, "unpaired_electrons": 2, "carriers": "on or beside the defect"}, {"uncorrected_energy_over_this_in_hse06_ev": 1.39, "unpaired_electrons": 4, "carriers": "on or beside the defect"}], "unpaired_electrons_tried_in_either_method": [0, 2, 4], "starts": {"HSE06": 7, "r²SCAN": 20}, "largest_force_ev_per_angstrom": 0.02, "relaxed_positions_of_atoms_that_moved_over_0.15_angstrom": {"O1": [-0.34, 3.24, 8.12], "O4": [3.74, 3.91, 6.8], "O6": [7.55, 3.47, 7.96], "O13": [6.22, 3.5, 8.44], "O48": [7.48, 9.68, 9.97], "Ti73": [7.0, 5.38, 7.97], "Ti89": [1.12, 5.99, 4.41], "Ti92": [8.12, 3.31, 5.7], "Ti93": [9.23, 3.15, 9.49], "Ti95": [9.85, 6.07, 7.18], "Ti101": [0.99, 3.51, 7.0], "Ti107": [5.88, 9.61, 1.4]}}, {"charge": "0", "unpaired_electrons": 3, "carriers": "on or beside the defect", "formation_energy_in_r2scan_ev": 7.34, "bonds_of_the_added_Co": "O at 1.64, O at 1.83, O at 1.86, O at 1.98, O at 2.12, O at 2.30 Å", "atoms_with_most_spin": [{"atom": "Co108", "spin": 2.28}, {"atom": "O51", "spin": 0.53, "from_the_added_atom_angstrom": 1.6, "bonds": "Co at 1.64, Ti at 2.04 Å"}], "other_minima": [{"uncorrected_energy_over_this_in_hse06_ev": 0.05, "unpaired_electrons": 3, "carriers": "some trapped elsewhere in the film"}, {"uncorrected_energy_over_this_in_hse06_ev": 0.07, "unpaired_electrons": 1}, {"uncorrected_energy_over_this_in_hse06_ev": 0.25, "unpaired_electrons": 5}, {"uncorrected_energy_over_this_in_hse06_ev": 0.66, "unpaired_electrons": 1, "carriers": "some trapped elsewhere in the film"}, {"uncorrected_energy_over_this_in_hse06_ev": 1.26, "unpaired_electrons": 5, "carriers": "some trapped elsewhere in the film"}], "unpaired_electrons_tried_in_either_method": [1, 3, 5], "starts": {"HSE06": 6, "r²SCAN": 15}, "largest_force_ev_per_angstrom": 0.021, "relaxed_positions_of_atoms_that_moved_over_0.15_angstrom": {"O24": [9.76, 9.78, 8.46], "O48": [7.47, 9.67, 10.01], "O51": [6.35, 9.76, 6.65], "O59": [4.6, 8.11, 5.73], "O61": [7.67, 7.48, 7.85]}}, {"charge": "−1", "unpaired_electrons": 4, "carriers": "on or beside the defect", "lowest_of_the_charges_tried_at_fermi_levels": "above 1.81 eV and below 2.47 eV", "formation_energy_in_r2scan_ev": 8.61, "correction_included_in_hse06_ev": 0.07, "bonds_of_the_added_Co": "O at 1.77, O at 1.94, O at 1.96, O at 1.99, O at 2.18, O at 2.23 Å", "atoms_with_most_spin": [{"atom": "Co108", "spin": 3.13}, {"atom": "O51", "spin": 0.34, "from_the_added_atom_angstrom": 1.8, "bonds": "Co at 1.77, Ti at 1.80 Å"}, {"atom": "O59", "spin": 0.11, "from_the_added_atom_angstrom": 2.2, "bonds": "Ti at 1.86, Ti at 1.91, Co at 2.18 Å"}, {"atom": "O70", "spin": 0.1, "from_the_added_atom_angstrom": 2.0, "bonds": "Ti at 1.94, Ti at 1.95, Co at 1.99, Ti at 2.58 Å"}], "other_minima": [{"uncorrected_energy_over_this_in_hse06_ev": 0.19, "unpaired_electrons": 2}, {"uncorrected_energy_over_this_in_hse06_ev": 0.22, "unpaired_electrons": 0}], "unpaired_electrons_tried_in_either_method": [0, 2, 4], "starts": {"HSE06": 6, "r²SCAN": 16}, "largest_force_ev_per_angstrom": 0.033}, {"charge": "−2", "unpaired_electrons": 3, "carriers": "on or beside the defect", "lowest_of_the_charges_tried_at_fermi_levels": "above 2.47 eV and below 3.50 eV", "formation_energy_in_r2scan_ev": 10.63, "correction_included_in_hse06_ev": 0.22, "bonds_of_the_added_Co": "O at 1.94, O at 1.97, O at 1.99, O at 2.06, O at 2.27, O at 2.30 Å", "atoms_with_most_spin": [{"atom": "Co108", "spin": 2.69}], "unpaired_electrons_tried_in_either_method": [1, 3], "starts": {"HSE06": 2, "r²SCAN": 12}, "largest_force_ev_per_angstrom": 0.041, "relaxed_positions_of_atoms_that_moved_over_0.15_angstrom": {"O51": [6.65, 9.62, 6.74], "O59": [4.61, 8.14, 5.74], "O70": [4.54, 1.36, 6.01], "Ti96": [6.33, 7.97, 6.63], "Ti105": [2.9, 8.58, 6.1]}}, {"charge": "−3", "unpaired_electrons": 2, "carriers": "some trapped elsewhere in the film", "lowest_of_the_charges_tried_at_fermi_levels": "above 3.50 eV", "formation_energy_in_r2scan_ev": 13.81, "correction_included_in_hse06_ev": 0.33, "bonds_of_the_added_Co": "O at 1.94, O at 1.96, O at 1.98, O at 2.07, O at 2.25, O at 2.28 Å", "atoms_with_most_spin": [{"atom": "Co108", "spin": 2.69}, {"atom": "Ti101", "spin": -0.83, "from_the_added_atom_angstrom": 5.8, "bonds": "O at 1.92, O at 1.98, O at 2.06, O at 2.10, O at 2.20, O at 2.21, O at 2.35 Å"}], "other_minima": [{"uncorrected_energy_over_this_in_hse06_ev": 0.04, "unpaired_electrons": 4}, {"uncorrected_energy_over_this_in_hse06_ev": 0.52, "unpaired_electrons": 2}], "unpaired_electrons_tried_in_either_method": [0, 2, 4], "starts": {"HSE06": 5, "r²SCAN": 14}, "largest_force_ev_per_angstrom": 0.02, "relaxed_positions_of_atoms_that_moved_over_0.15_angstrom": {"O59": [4.62, 8.14, 5.75], "O70": [4.54, 1.35, 6.0], "Ti73": [6.69, 4.94, 7.98], "Ti89": [1.01, 6.03, 4.43], "Ti96": [6.33, 7.97, 6.64], "Ti105": [2.9, 8.56, 6.11]}}]}